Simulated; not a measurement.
{"material": "amorphous Sn₄₁Zn₃₉Ga₂₀ oxide", "family": "amorphous oxide semiconductors", "design": {"base": "Sn", "second": "Zn", "second_percent": 39, "third": "Ga", "third_percent": 20, "fourth": null, "fourth_percent": 0}, "nominal_atomic_percent": {"Ga": 7.97, "O": 60.16, "Sn": 16.33, "Zn": 15.54}, "method": "One cell of this glass, which learned potentials quenched from the melt and DFT then relaxed. One cell's values scatter about the glass's. Springs kept the hot anions from pairing. So fast a quench leaves more disorder than a real glass has, and the composition may really crystallise or unmix. VASP then calculated the cells in r²SCAN+rVV10 at one k-point, without spin. A cell counts as relaxed if no force is over 0.15 eV/Å. A learned potential proposes how the ions follow a strain or a field, and directions in which it slides are pinned. That can leave one cell's modulus a fifth too high. The moduli are Voigt's averages, an upper bound. Neighbours are counted within 1.32 times the cation's usual distance to its three nearest anions, and their means are over the cations. The mean bond length averages each kind of bond's median. The formation energy is from the elements' crystals and molecules, whose runs had their own cutoff and k-meshes, with no correction. The electrons' responses are plain r²SCAN's. The spectrum is of independent electrons on a finer mesh, with the empty bands raised by HSE06's shift. Tauc's line is fitted where α is 30,000 to 200,000 per cm, and no gap is given where it ends well below the cells' lowest transitions. The index is at 633 nm, from ε∞ in a finite field, with that spectrum's dispersion.", "check_against_measurements": {"summary": "Against measurements on dense films and bulk glasses of oxides and oxynitrides, this method's mean error, and its root-mean-square error in a change, were: density 1% low and 5% (45 cases); Young's modulus 18% low and 21% (29 cases); index 1% high and 3% (34 cases); dielectric constant κ 3% low and 37% (76 cases); Tauc gap 13% low and 23% (31 cases, and 1 with no value). Over amorphous materials of all sorts, they were 1% high and 2% for 50 bond lengths, and 1% high and 13% for 53 coordination numbers. No formation energy or thermal conductivity was compared.", "properties": {"density": {"bar": "met", "least_change_taken_as_resolved": "12%"}, "Young's modulus": {"bar": "missed, with an error in a change of 21% (23% among films), against a bar of 11% and 64% for predicting no change", "least_change_taken_as_resolved": "26%"}, "refractive index": {"bar": "missed, with an error in a change of 4.1% among films, against a bar of 3.5% and 19% for predicting no change", "least_change_taken_as_resolved": "7%"}, "dielectric constant κ": {"bar": "missed, with an error in a change of 37% (45% among films), against a bar of 15% and 90% for predicting no change", "least_change_taken_as_resolved": "57%"}, "mean bond length": {"bar": "missed, with an error in a change of 2.7% among films, against a bar of 2% and 22% for predicting no change", "least_change_taken_as_resolved": "4%"}, "mean coordination number": {"bar": "missed, with an error in a change of 13% (15% among films), against a bar of 10% and 69% for predicting no change", "least_change_taken_as_resolved": "17%"}}}, "atoms_in_the_cell": {"Ga": 8, "O": 62, "Sn": 17, "Zn": 16}, "density_g_per_cm3": 6.107, "youngs_modulus_gpa": 122.417, "mean_coordination": 5.024, "mean_bond_length_angstrom": 2.014, "formation_energy_ev_per_atom": -1.77, "bulk_modulus_gpa": 119.778, "shear_modulus_gpa": 46.033, "failures": [], "structure_from_the_learned_potential": {"cubic_cell_side_angstrom": 10.808, "positions_angstrom": {"Ga": [[1.822, 6.476, 3.444], [4.821, 1.951, 0.715], [2.154, 8.991, 8.545], [9.95, 6.675, 9.273], [5.77, 6.597, 10.132], [0.631, 4.241, 0.216], [6.47, 2.985, 6.421], [4.614, 7.038, 7.094]], "O": [[5.606, 2.14, 7.956], [2.959, 4.917, 3.664], [8.402, 7.126, 8.389], [5.224, 2.749, 2.318], [3.047, 8.094, 9.898], [8.854, 6.42, 2.604], [4.969, 8.52, 4.477], [8.238, 9.782, 6.677], [8.478, 1.039, 2.865], [1.803, 5.275, 6.425], [7.222, 5.883, 0.108], [8.329, 2.571, 9.664], [6.293, 7.773, 6.84], [10.623, 0.867, 7.981], [0.619, 3.234, 1.689], [9.561, 3.315, 4.182], [7.012, 3.271, 4.632], [5.818, 10.382, 8.29], [10.302, 8.147, 6.052], [3.294, 8.386, 7.151], [6.566, 0.74, 5.114], [10.213, 7.904, 10.626], [3.627, 9.868, 0.862], [4.725, 6.009, 8.681], [3.429, 7.299, 2.407], [8.206, 3.706, 1.825], [0.724, 6.55, 8.339], [5.416, 3.445, 10.522], [8.252, 8.98, 3.931], [4.536, 5.748, 5.792], [2.764, 9.817, 3.239], [10.429, 4.129, 7.296], [3.1, 10.685, 8.789], [5.883, 0.563, 10.802], [0.193, 5.952, 4.321], [8.36, 10.27, 9.355], [8.227, 2.199, 6.784], [2.128, 5.04, 10.215], [3.191, 3.624, 7.806], [8.311, 5.941, 5.188], [4.675, 2.84, 5.482], [4.595, 5.93, 0.554], [6.224, 8.614, 1.556], [10.735, 8.45, 3.042], [1.413, 10.325, 5.941], [5.487, 0.058, 2.684], [0.715, 2.975, 9.446], [1.579, 2.971, 5.054], [1.199, 6.181, 1.625], [6.247, 5.672, 2.987], [2.259, 7.528, 4.895], [0.909, 0.005, 0.074], [3.99, 0.241, 5.503], [9.96, 5.097, 10.31], [2.957, 1.618, 3.218], [5.975, 8.348, 9.711], [3.02, 1.674, 0.387], [8.989, 9.987, 1.18], [0.338, 9.249, 8.498], [0.502, 0.666, 2.819], [9.924, 0.385, 5.02], [6.579, 4.496, 7.498]], "Sn": [[3.211, 4.171, 5.599], [10.073, 9.865, 10.274], [9.727, 10.208, 3.067], [9.664, 2.557, 8.212], [4.538, 9.06, 2.523], [3.028, 9.311, 5.221], [4.977, 3.968, 8.675], [4.917, 1.466, 3.981], [7.997, 4.692, 3.569], [10.291, 10.076, 6.726], [8.363, 1.687, 4.803], [9.504, 7.387, 4.369], [7.327, 8.913, 8.214], [2.79, 6.679, 0.487], [1.413, 4.625, 8.285], [4.657, 9.881, 9.954], [2.185, 0.341, 1.742]], "Zn": [[1.34, 1.067, 4.718], [7.508, 6.107, 6.921], [7.209, 7.037, 1.769], [9.73, 2.518, 2.27], [7.012, 1.145, 9.203], [1.782, 1.277, 9.601], [4.522, 0.649, 7.257], [1.011, 7.027, 6.345], [6.798, 9.528, 5.145], [7.098, 10.49, 1.535], [0.052, 4.248, 5.331], [10.31, 7.175, 1.55], [8.197, 4.213, 10.77], [4.761, 6.447, 3.987], [5.57, 4.517, 1.543], [2.022, 3.325, 2.997]]}}, "structure_relaxed_by_dft": {"cubic_cell_side_angstrom": 10.785, "positions_angstrom": {"Ga": [[1.822, 6.463, 3.422], [4.816, 1.946, 0.721], [2.135, 8.981, 8.516], [9.924, 6.674, 9.249], [5.775, 6.582, 10.108], [0.646, 4.255, 0.24], [6.458, 2.987, 6.424], [4.595, 7.025, 7.077]], "O": [[5.585, 2.137, 7.957], [2.975, 4.908, 3.652], [8.379, 7.133, 8.363], [5.221, 2.74, 2.333], [3.035, 8.093, 9.875], [8.84, 6.393, 2.603], [4.952, 8.489, 4.455], [8.227, 9.782, 6.662], [8.435, 1.018, 2.863], [1.83, 5.281, 6.433], [7.244, 5.894, 0.098], [8.319, 2.559, 9.659], [6.274, 7.776, 6.803], [10.617, 0.873, 7.961], [0.631, 3.211, 1.69], [9.539, 3.287, 4.176], [6.988, 3.262, 4.624], [5.794, 10.365, 8.258], [10.288, 8.133, 6.029], [3.279, 8.376, 7.128], [6.549, 0.722, 5.108], [10.207, 7.895, 10.61], [3.612, 9.861, 0.852], [4.692, 5.999, 8.668], [3.395, 7.292, 2.375], [8.199, 3.68, 1.822], [0.74, 6.551, 8.335], [5.42, 3.442, 10.516], [8.232, 8.944, 3.925], [4.545, 5.715, 5.787], [2.737, 9.79, 3.221], [10.408, 4.13, 7.28], [3.088, 10.68, 8.757], [5.875, 0.558, 10.778], [0.201, 5.927, 4.309], [8.337, 10.26, 9.338], [8.215, 2.194, 6.781], [2.158, 5.019, 10.187], [3.179, 3.597, 7.806], [8.302, 5.912, 5.184], [4.665, 2.823, 5.49], [4.597, 5.915, 0.56], [6.202, 8.597, 1.533], [10.721, 8.423, 3.034], [1.404, 10.306, 5.93], [5.463, 0.055, 2.678], [0.707, 2.973, 9.432], [1.577, 2.972, 5.055], [1.191, 6.127, 1.594], [6.245, 5.66, 2.986], [2.26, 7.508, 4.881], [0.908, 0.008, 0.07], [3.986, 0.231, 5.485], [9.947, 5.088, 10.277], [2.947, 1.611, 3.217], [5.95, 8.333, 9.673], [3.009, 1.688, 0.382], [8.971, 9.968, 1.176], [0.313, 9.226, 8.48], [0.484, 0.67, 2.804], [9.907, 0.383, 5.007], [6.578, 4.495, 7.518]], "Sn": [[3.209, 4.157, 5.593], [10.049, 9.85, 10.253], [9.7, 10.175, 3.063], [9.652, 2.557, 8.207], [4.52, 9.04, 2.504], [3.01, 9.296, 5.2], [4.96, 3.961, 8.672], [4.911, 1.462, 3.981], [7.988, 4.668, 3.56], [10.268, 10.057, 6.713], [8.336, 1.67, 4.801], [9.487, 7.36, 4.363], [7.304, 8.912, 8.188], [2.792, 6.663, 0.467], [1.412, 4.618, 8.277], [4.643, 9.865, 9.924], [2.175, 0.355, 1.731]], "Zn": [[1.32, 1.073, 4.707], [7.486, 6.099, 6.907], [7.2, 7.032, 1.769], [9.725, 2.482, 2.266], [7.0, 1.149, 9.177], [1.774, 1.287, 9.561], [4.485, 0.66, 7.244], [1.018, 7.015, 6.338], [6.754, 9.479, 5.131], [7.081, 10.48, 1.529], [0.035, 4.235, 5.324], [10.287, 7.138, 1.539], [8.183, 4.206, 10.753], [4.76, 6.422, 3.982], [5.546, 4.504, 1.56], [2.027, 3.324, 2.99]]}}, "run_times": ["melt and quench on the learned potential PET-MAD-S 1.6 (with VASP's single points, to correct its pressure), 6 runs (98 to 103 atoms): 2,251 to 3,908 s each on 16 vCPUs (AMD EPYC, Intel Xeon).", "r²SCAN+rVV10 relaxation in VASP, 6 runs (98 to 103 atoms): 651 to 8,157 s each on 16 vCPUs (AMD EPYC, Intel Xeon).", "r²SCAN response to a field in VASP, 4 runs (98 to 103 atoms): 1,460 to 2,504 s each on 16 vCPUs (AMD EPYC, Intel Xeon).", "r²SCAN+rVV10 force constants in VASP, 4 runs (98 to 103 atoms): 1,570 to 2,126 s each on 16 vCPUs (AMD EPYC, Intel Xeon).", "r²SCAN+rVV10 elastic constants in VASP, 5 runs (98 to 103 atoms): 2,524 to 3,626 s each on 16 vCPUs (AMD EPYC, Intel Xeon).", "HSE06 levels in VASP, 4 runs (98 to 103 atoms): 274 to 394 s each on 16 vCPUs (AMD EPYC, Intel Xeon).", "r²SCAN optical spectrum in VASP, 4 runs (98 to 103 atoms): 1,280 to 2,110 s each on 16 vCPUs (AMD EPYC, Intel Xeon)."]}